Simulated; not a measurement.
{"formula": "Sr3Ce2PaN6", "space_group": "C2/m", "property": "magnetic ground state among collinear orders", "method": {"name": "r²SCAN", "program": "dft", "known_error": "On compounds of Ce, Yb and the actinides in our tests, it told rightly whether a magnet has a net moment or is an antiferromagnet in 29 of 41, and gave moments to 30 of 43 that have no magnetic order. Its competing phases and elements may have used any of our builds. Put on one zero, their energies agreed within 0.13 meV per atom in nine of ten, but about one magnetic run in fifty ended in another state."}, "notes": ["The moments are spins alone, and a site's is that within a sphere whose radius is about 0.4 of its atom's shortest bond.", "The values with spin–orbit coupling rest on a further run, with no atom moved and the spins started along c. All the others leave it out.", "The polarisation is averaged over about 0.1 eV.", "Few compounds of Pa have been made, so a missing competing phase is likelier than usual.", "r²SCAN leaves the 4f electron of trivalent Ce at the Fermi level, which can make an insulator a metal. A partly filled 4f shell has several states in r²SCAN, and a calculation can end in one that is up to 0.1 eV per atom above the lowest.", "r²SCAN can give a metal moments that are too large, or that the real one lacks, and can choose the wrong order.", "The moment on Ce is the spin alone, without the orbital moment, which opposes the spin and is usually larger."], "caution": "Some of these results are doubtful; see the notes after them.", "values": {"magnetic_order": "ferromagnetic", "kind_of_order_is_decided_in_this_method": false, "net_moment_μB_per_formula_unit": 1.0, "magnetisation_T": 0.056, "site_moments_μB": {"Ce": 0.47}, "spin_polarisation_at_fermi_level_percent": 99, "with_spin_orbit": {"sizes_of_spin_moments_μB": {"Ce": 0.46}, "net_spin_moment_μB_per_formula_unit": 0.98}, "without_it_on_the_same_k_points": {"sizes_of_spin_moments_μB": {"Ce": 0.47}, "net_spin_moment_μB_per_formula_unit": 1.0}, "list_of_orders": [{"order": "parallel spins", "energy_meV_per_magnetic_atom": 0}, {"order": "spins opposed in none of the Ce–Ce pairs at 3.64 Å and all at 6.36 Å", "energy_meV_per_magnetic_atom": 1.8}, {"order": "spins opposed in 1/3 of the Ce–Ce pairs at 3.64 Å and 1/4 at 6.36 Å", "energy_meV_per_magnetic_atom": 5.7}, {"order": "spins opposed in 1/3 of the Ce–Ce pairs at 3.64 Å and 3/4 at 6.36 Å", "energy_meV_per_magnetic_atom": 5.8}, {"order": "spins opposed in all of the Ce–Ce pairs at 3.64 Å and half at 6.36 Å", "energy_meV_per_magnetic_atom": 19.3}]}, "structure": {"cell": {"a": 6.313, "b": 10.931, "c": 6.358, "beta": 109.35}, "sites": [["Sr", "2a", 0, 0, 0], ["Sr", "4g", 0, 0.3331, 0], ["Ce", "4h", 0, 0.1666, 0.5], ["Pa", "2d", 0, 0.5, 0.5], ["N", "4i", 0.2522, 0, 0.7058], ["N", "8j", 0.2271, 0.3418, 0.7068]], "relaxed_in": "r²SCAN", "starting_structure": "a calculated one from the Alexandria database"}, "ground_state": {"method": "r²SCAN", "program": "dft", "energy_above_hull_meV_per_atom": 0}, "notes_on_the_results": {"notes": ["By their coarse meshes of k-points, the list's energies can be several meV off.", "The magnetic order is undecided, since the lowest states are too close to rank with confidence. One of them has opposed spins and no net moment, and the values are for another.", "This is the lowest state found from 14 collinear starts. The list's distances and energies, per Ce, are from rougher runs with fewer k-points, on the structure relaxed from parallel spins. With the full k-points, and relaxed only where that promised a gain, the best other state lies 1.8 meV per Ce higher. The list leaves out further states, from +6.2 up.", "The ground state's Fermi level lies about 0.2 eV above a gap of about 1.2 eV, with 1 electron between them for every 12 atoms. The minority spin has a gap of 1.43 eV, with the Fermi level within 0.05 eV of its upper edge. DFT can miss strong correlation in the 5f bands of protactinium, so the real states at the Fermi level may be quite different."]}}